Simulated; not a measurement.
{"formula": "Cs2Cu2HgCl6", "space_group": "C2/m", "property": "effective masses", "method": {"name": "r²SCAN+rVV10 without spin–orbit coupling or phonons, as the bare bands' conductivity masses, averaged over each edge's carriers at 300 K", "program": "The DFT code and BoltzTraP2 26.3.1"}, "notes": ["A carrier's mass is the harmonic mean over directions.", "The distance to the next band is the least at one k-point, among the states within 0.1 eV of the edge.", "The remaining notes are on the crystal's structure and ground state.", "r²SCAN binds monovalent Cu in halides too weakly against divalent Cu and the metal, by 0.3 to 0.5 eV for each Cu atom in our tests against measurement. So it makes the real CuCl, CuBr and CuI unstable, and halides with less Cu too stable.", "r²SCAN+rVV10 puts Cu's and Ag's filled d levels too high, so such a compound's gap is typically 1 to 2 eV too narrow, and can close."], "caution": "Some of these results are doubtful; see the notes after them.", "structure": {"cell": {"a": 12.932, "b": 7.378, "c": 7.439, "beta": 121.05}, "sites": [["Cs", "4i", 0.237, 0, 0.7208], ["Cu", "4i", 0.4365, 0, 0.2978], ["Hg", "2a", 0, 0, 0], ["Cl", "4i", 0.2472, 0, 0.2232], ["Cl", "8j", 0.0217, 0.2463, 0.2785]], "relaxed_in": "r²SCAN+rVV10", "starting_structure": "a calculated one from the Alexandria database"}, "values": {"electron_mass_mₑ": 0.3, "electron_masses_by_direction_mₑ": {"along b": 0.22, "at 13° from the normal to the ab plane": 0.33, "at 13° from a": 0.4}, "electron_density_of_states_mass_mₑ": 0.31, "effective_density_of_conduction_states_at_300_K_per_cm3": 4.3e+18, "conduction_bottom_at": "Γ", "distance_to_the_next_conduction_band_eV": 3.6, "hole_mass_mₑ": 2.3, "hole_masses_by_direction_mₑ": {"along b": 1.0, "at 16° from c": 3.6, "at 16° from the normal to the bc plane": 17}, "hole_density_of_states_mass_mₑ": 3.6, "effective_density_of_valence_states_at_300_K_per_cm3": 1.7e+20, "valence_top_at": "Γ", "distance_to_the_next_valence_band_eV": 0.06}, "ground_state": {"method": "r²SCAN+rVV10", "program": "dft", "energy_above_hull_meV_per_atom": 32, "magnetic_order": "none"}, "notes_on_the_results": {"notes": ["The gap of these bands, 0.26 eV, is well under HSE06's with spin–orbit coupling, 1.28, so a light band's mass is probably too light."], "on_the_method": {"known_error": "These bands' gap is far from HSE06's, which our tests don't cover, and a light band's mass can then be off by a factor of two or more."}}, "run_times": {"this_property": ["r²SCAN+rVV10 single point with band energies, 6 runs (11 atoms, 72 k-points): from 12 s (bands at 263 k-points) to 34 s (bands at 320 k-points) on 16 vCPUs, summing to 2.1 min.", "BoltzTraP2, band interpolation and Boltzmann transport (11 atoms, 5 bands, 700 irreducible k-points): 28 s on 4 vCPUs (AMD EPYC).", "Together these used 35 vCPU-minutes."]}}